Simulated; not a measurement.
{"formula": "Bi2MgMnO6", "space_group": "P2_1/c", "property": "electric field gradients and quadrupole couplings", "method": {"name": "r²SCAN+U (U = 1.7 eV on Mn)", "program": "dft", "known_error": "In our tests on 74 crystals, none a known magnet or with a U, 83 quadrupole couplings lay typically 10% from the measured ones, but small ones can be far off, and in four salts with nearly degenerate d orbitals Fe's Mössbauer splittings were mostly 1.6 to 3 times too large."}, "notes": ["The gradients are for atoms at rest. Vzz is the tensor's principal value of largest size. A coupling is the size of eQVzz/h, for the isotope's tabulated quadrupole moment Q (Stone, IAEA, INDC(NDS)-0833, 2021, and for Bi arXiv:2503.19488). A site's number counts its element's sites in the structure's order. The gradients are calculated with harder PAW data than usual, which can change the gradients at elements other than Bi by about a tenth.", "Spin–orbit coupling is left out, which can move the gradients at and beside Bi. In our tests it moved some heavy elements' by next to nothing, and Bi's in Bi₂Se₃ by over half.", "The gradients are those of the magnetic state, whose order, uneven filling of the orbitals or slight distortion can give a site a gradient or an asymmetry that the structure's symmetry forbids. Where it makes a site's atoms differ, the largest is given. An NQR line leaves out the hyperfine field of that order, which would split it.", "The remaining notes are on the crystal's structure and ground state.", "In our tests on oxides, the gap in r²SCAN with a U missed measured ones by 0.5 eV on average, and was about as often too wide as too narrow.", "r²SCAN+U can choose the wrong magnetic order, or give one to a crystal that really has none."], "caution": "Some of these results are doubtful; see the notes after them.", "values": {"sites": {"Bi": {"Vzz_1e21_V_per_m2": -10.3, "asymmetry": 0.78, "Vzz_axis": "at 54° to its shortest bond (to O)", "isotope": "209Bi", "quadrupole_coupling_size_MHz": 105, "highest_NQR_line_MHz": 16.7}, "Mg": {"Vzz_1e21_V_per_m2": 0.39, "asymmetry": 0.78, "isotope": "25Mg", "quadrupole_coupling_size_MHz": 1.89, "highest_NQR_line_MHz": 0.518}, "Mn": {"Vzz_1e21_V_per_m2": -0.71, "asymmetry": 0.74, "isotope": "55Mn", "quadrupole_coupling_size_MHz": 5.67, "highest_NQR_line_MHz": 1.57}, "O1": {"Vzz_1e21_V_per_m2": 3.78, "asymmetry": 0.35, "isotope": "17O", "quadrupole_coupling_size_MHz": 2.34, "highest_NQR_line_MHz": 0.686}, "O2": {"Vzz_1e21_V_per_m2": 4.86, "asymmetry": 0.68, "isotope": "17O", "quadrupole_coupling_size_MHz": 3.01, "highest_NQR_line_MHz": 0.839}, "O3": {"Vzz_1e21_V_per_m2": 3.92, "asymmetry": 0.98, "isotope": "17O", "quadrupole_coupling_size_MHz": 2.43, "highest_NQR_line_MHz": 0.644}}}, "structure": {"cell": {"a": 5.365, "b": 5.633, "c": 9.407, "beta": 124.82}, "sites": [["Bi", "4e", 0.2332, 0.0549, 0.7406], ["Mg", "2a", 0, 0, 0], ["Mn", "2d", 0.5, 0, 0.5], ["O", "4e", 0.1726, 0.1884, 0.4667], ["O", "4e", 0.2567, 0.7225, 0.4515], ["O", "4e", 0.3444, 0.0298, 0.2605]], "relaxed_in": "r²SCAN+U (U = 1.7 eV on Mn)", "starting_structure": "a calculated one from the Alexandria database"}, "ground_state": {"method": "r²SCAN+U", "program": "dft", "energy_above_hull_meV_per_atom": 18, "magnetic_order": "antiferromagnetic"}, "notes_on_the_results": {"notes": ["By Löwdin's projections, Bi's p orbital along the axis of Vzz holds 0.55 electrons, and the two across it 0.53 each on average. These counts move charge from anions to cations, so they compare only between sites with like neighbours, and to about 0.03 electron. In our tests an imbalance of under 0.2 electron followed the gradient poorly.", "Where the asymmetry is near 1, Vzz's sign and axis say little."]}, "run_times": {"this_property": ["r²SCAN+U single point with electric field gradients (20 atoms, 168 k-points, spin-polarised, 800 eV cutoff): 84 s on 16 vCPUs (AMD EPYC).", "r²SCAN+U single point (20 atoms, 168 k-points, spin-polarised): 52 s on 16 vCPUs (AMD EPYC).", "Together these used 36 vCPU-minutes."]}}